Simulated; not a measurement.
{"formula": "Au2TiAl", "space_group": "Fm-3m", "property": "Raman spectrum", "method": {"name": "harmonic modes at Γ, from force constants by perturbation theory in r²SCAN", "program": "The DFT code, with our own scripts for the modes and their symmetries", "known_error": "In our tests on 8 metals, half of 23 measured Raman lines were met within 2.1%, but three were 13 to 15% off."}, "notes": ["The lines' areas aren't calculated.", "The k-points can move a metal's low modes far: in our tests a denser mesh raised one by half in one metal, and made a large imaginary one real in another.", "The values leave out spin–orbit coupling."], "caution": "Some of these results are doubtful; see the notes after them.", "structure": {"cell": {"a": 6.412}, "sites": [["Au", "8c", 0.25, 0.25, 0.25], ["Ti", "4a", 0, 0, 0], ["Al", "4b", 0.5, 0.5, 0.5]], "relaxed_in": "r²SCAN", "starting_structure": "a calculated one from the Materials Project"}, "values": {"lines_allowed_by_symmetry": 1, "strongest_line_cm-1": 80, "strongest_line_percent_of_area": null, "strongest_line_efficiency_1e-9_per_cm_per_sr": null, "total_efficiency_1e-9_per_cm_per_sr": null, "lines": [{"frequency_cm-1": 80, "symmetry": "T2g", "kinetic_energy_and_motion": "Au 100%"}], "optical_modes_by_where_symmetry_allows_them": {"Raman": "T2g", "infrared": "2T1u"}}, "ground_state": {"method": "r²SCAN", "program": "dft", "energy_above_hull_meV_per_atom": 41, "magnetic_order": "none"}, "notes_on_the_results": {"notes": ["In r²SCAN the crystal has no gap, so any laser would be in resonance.", "Its harmonic spectrum, by frozen waves, has a mode of 16i cm⁻¹ at X, so the crystal may distort at 0 K, and all of this is for the undistorted structure."]}, "run_times": {"this_property": ["r²SCAN DFPT Γ-point phonons with their ground state (4 atoms, 15×15×15 k-mesh): 1.7 min on 16 vCPUs (AMD EPYC)."]}}